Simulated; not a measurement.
{"formula": "ZnInON", "space_group": "Pca2_1", "property": "Pockels effect", "method": {"name": "r²SCAN perturbation theory for χ⁽²⁾, the Raman tensors, the Born charges and the vibrations at Γ, in a clamped cell at 0 K and at low optical frequency", "program": "The DFT code, with our own scripts for combining those by Veithen, Gonze and Ghosez's formula", "known_error": "The error of these figures isn't known, since our tests against measurement counted no such run."}, "notes": ["r²SCAN can make the gap of an oxide of Zn far too narrow and the electrons' response too large, as in our tests it made ZnO's d₃₃ three times what Zu et al. (arXiv:2304.14532) measured.", "The remaining notes are on the crystal's structure and ground state.", "The gap of an oxide of Zn, Cd, In or tetravalent Sn in r²SCAN is often half the real one."], "caution": "Some of these results are doubtful; see the notes after them.", "structure": {"cell": {"a": 5.875, "b": 6.817, "c": 5.464}, "sites": [["Zn", "4a", 0.0842, 0.1222, 0], ["In", "4a", 0.0801, 0.6324, 0.0019], ["O", "4a", 0.0925, 0.1096, 0.6263], ["N", "4a", 0.0721, 0.6387, 0.6116]], "relaxed_in": "r²SCAN", "starting_structure": "a calculated one from the Open Quantum Materials Database"}, "values": {"largest_r_pm_per_V": null, "largest_n3r_pm_per_V": null, "largest_n3r_over_the_permittivity_along_the_field_pm_per_V": null}, "ground_state": {"method": "r²SCAN", "program": "dft", "energy_above_hull_meV_per_atom": 33, "magnetic_order": "none"}, "notes_on_the_results": {"notes": ["This run failed a check, so its figures are only in these notes, as calculated, and aren't given as values. In r²SCAN the least direct gap is only 0.52 eV, under our limit of 0.7 eV, below which a response of third order depends strongly on the gap, and may not be converged.", "The electrons' response keeps r²SCAN's own gap, which is about 0.5 eV on its k-mesh, though a mesh can miss the band edges. The cell is clamped, as above its acoustic resonances, so the part that a piezoelectric strain adds is left out.", "r in pm/V, with its electrons' and its ions' parts in brackets, and x, y and z along a, b and c: r₃₃ = −4.98 (−5.19, +0.20), r₂₃ = +3.62 (+2.51, +1.11), r₁₃ = +3.00 (+2.14, +0.86), r₄₂ = +2.46 (+2.19, +0.27), r₅₁ = +2.15 (+2.03, +0.12), and symmetry gives the rest.", "The largest coefficient for any polarisation of the light and direction of the field is 4.98 pm/V, for light polarised along c and a field along c. The clamped permittivity along that field is 13.9.", "Of that coefficient, taken as positive, the electrons give +5.19 pm/V and the ions −0.20. The ions' largest parts come from the vibrations at 337 cm⁻¹ (−2.00 pm/V, with its kinetic energy 84% on O and 12% on Zn) and 494 cm⁻¹ (+1.84 pm/V, with 88% on N).", "The electrons' refractive index n at low frequency is 2.611 for light polarised along a, 2.505 along b and 2.681 along c. A field E changes the refractive index n by −n³rE/2.", "The product n³r reaches 96.0 pm/V, for about the same light and field as r.", "The ratio of n³r to the clamped permittivity along the field reaches 6.91 pm/V, for about the same light and field as r."]}, "run_times": {"this_property": ["r²SCAN DFPT Raman tensors and χ⁽²⁾ with their ground state (16 atoms, 80 k-points, 630-point k-mesh for the density and further k-points of its own for the field's response): 14 min on 16 vCPUs (AMD EPYC).", "r²SCAN DFPT Γ-point phonons, permittivity and Born charges with their ground state (16 atoms, 200 k-points, further k-points of its own for the field's response): 2.8 min on 16 vCPUs (AMD EPYC).", "Together these used 4.4 vCPU-hours."]}}